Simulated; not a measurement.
{"film": "Ir", "face": "Ir(100)", "precursor": "Ir(C2H4)2(acac)", "co_reactants": ["H2O"], "abbreviations": {"Hacac": "acetylacetone (enol), C5H8O2", "acac": "acetylacetonate, C5H7O2"}, "about": "A calculated cycle of thermal atomic layer deposition (ALD), in growth on one face of the film itself, so it says nothing of nucleation on another material. Its values are calculated, and use a measurement only where they say so. The precursor and the process may never have been tried, and volatility wasn't calculated. * marks an adsorbed species, (g) a gas and (s) a solid. Formulas show which atoms are joined, and no multiple bonds.", "caveat": "In rev-vdW-DF2's tests of this slab with Cl, CO and an adatom, a finer k-mesh than the energies' moved an energy of adsorption by up to 0.009 eV (0.5%), a wider cell (where the site was the same) by 0.02 eV (0.9%), and more held layers by 0.06 eV (3.3%), where the percentages are of those energies' mean size. This face is as it was cut. A real clean Ir(100) takes on a denser, nearly hexagonal top layer, which many adsorbates undo, and which wasn't calculated.", "series": ["Thermal ALD on Ir(100) with H2O, in which the metal's precursor changes", "Thermal ALD on Ir(100) from Ir(C2H4)2(acac), in which the co-reactant changes", "Thermal ALD from Ir(C2H4)2(acac) and H2O, in which the film or its face changes"], "conditions": "Ir(C2H4)2(acac) at 10 Pa for 2 s, then H2O at 100 Pa for 10 s, each followed by 5 s in vacuum.", "method": {"slab": "The slab was cut from the crystal at rev-vdW-DF2's lattice (a = 3.859 Å), and is 7.7 Å thick, with its lowest 60% of atoms held. In rev-vdW-DF2 its surface energy is 22% above that of the lowest face that was tried, (111).", "dft": "Plane-wave PAW DFT in our DFT code. Each adsorbed fragment and each step was calculated alone on a slab about 11 to 14 Å wide. Learned potentials proposed poses and paths, and rev-vdW-DF2 gave the structures and the adsorbates' harmonic vibrations. r²SCAN+rVV10, optB88-vdW and RPBE are single points on those. optB88-vdW is close kin to rev-vdW-DF2, so their agreement shows little. RPBE has no dispersion, and can leave a molecule unbound on those structures, which acts as a false barrier to its landing, so its kinetics means little for bulky precursors.", "network": "The steps were listed by rule: the loss of each ligand, the scissions of small fragments, chosen transfers of H and of ligands, and the ways to volatile products. A step outside that list may be faster. A metal complex or silane that any of our cycles doses is taken only in the pose in which it lands, even where a step makes it on the face. Some have a form that is lower by 0.2 to about 2 eV, so such a step can be far too slow. A larger ligand breaks down only by the one or two routes that a rough search with the learned potential PET-MAD found easiest, and takes H in one order. That choice matters: for one Ru precursor, adding other cycles' carbon fragments cut the growth 7 to 600 times, and the precursor's own deposition thousands of times.", "rates": "Harmonic transition-state theory, on the adsorbates' own modes less a saddle's lowest, with those under 50 cm⁻¹ raised to that, and ideal gases with their full entropy. There's no tunnelling, and equivalent paths count once. Diffusion and a molecule's landing in its adsorbed state are assumed to have no barrier. An atom joins or leaves a solid, with no barrier, as a bare adatom. On a flat face a lone one usually lies well above the solid, so the last ligand may leave more easily at a real step or island. A metal atom can also do so with one of the face's O, as at a kink, and in a further run with one halogen. Either can give etching, which may or may not be real. Where DFT's layers of a compound film's own elements, or of Al or Zn, gather into islands, atoms also pass straight between those and the solids, which can speed etching as well as growth, though a step's values are a lone adatom's. Other atoms first have to leave theirs.", "simulation": "Our own mean-field rate equations, with 15 sites a nm² and nothing fitted to measurements, ran from the clean face for up to 100 cycles. Residues can go on building up for thousands, so even a growth that isn't marked as still changing may later fall, or stop. By-products never return, one with a metal, Si or B but no C or H leaves no faster than its vapour pressure in that functional allows (where it isn't also a reactant, and the calculated solids and 100 Pa of O2 can make it up; RPBE's is often many powers of ten above the others', and can give false etching), and the face keeps its structure. In a cycle, residues stay on top and block the face, and a solid that their chemical potentials favour is only noted. The precursor was also run by itself, on the steps that all its cycles on this face share, and once more with its metal's carbides, nitrides, oxides and phosphides free to grow and one atomic layer of the film within reach. Any carbon of its own can also become graphite, with no barrier, in a third such run, and in no other. In those three its own O, and its N except on a nitride, are crowded as its other fragments are. No other solid has a surface of its own, so the model can miss the growth of an oxide that ends a real window. The cycles ended sooner only where they repeated exactly, or were very slow to integrate. Any others are marked as still changing if their deposit varied by over 5% plus 0.005 atoms a nm² in the last 30, unless they swing. A swing's mean can depend on the time steps. Bare foreign adatoms that are under 1e-20 a site name no solid, unless the face also holds islands of them, or bare carbon chains.", "crowding": "A fragment's binding weakens as in DFT's layers of it, or of one with the same two or more atoms other than H, and steeply beyond the densest, which a small cell can make too sharp for a large ligand. Any other, and NH3, is raised by the layer's spreading pressure times its van der Waals footprint, and if it's volatile by at most its binding. Any attraction in DFT's layers is left out, unless single atoms gather into islands. A gas with a calculated vapour pressure counts as volatile above 1e-4 Pa, a sharp switch that can itself start or stop the growth. Only this cycle's own layers lend their curves, so another cycle on this face may crowd the same fragment differently. A molecule that may lie on top of the layer takes almost no room, so one that evaporates slowly can pile up past a layer. A metal complex's saddle is raised as its reactants are, and any other by the mean of its two sides. There are no hydrogen bonds between unlike species, so NH3 and H2O are hindered too much. In 5678 of our rev-vdW-DF2 calculations of a fragment or a saddle in a layer of another, made after this rule was chosen, the mean rise was 0.52 eV, and 0.80 eV by this rule, whose mean error was 0.50 eV (77% of the rises' mean size). 40% of those layers were of O, CO, Cl or F, and 75% on pure metals. A full layer can jam, since a step's products need their whole size in it, which can give a false lack of growth. Growth can be very sensitive to those sizes: making one residue 7% smaller cut one cycle's a hundredfold, and giving fragments that differ only in H their own sizes, in place of one, moved some onsets by over 200 K, in several functionals alike. The model also assumes that H crowds only H, that bare metal atoms crowd only each other, that a co-reactant's own O, N, halogen, Si, B, Al or Zn species crowd only each other (but for O beside a halide or oxide precursor), and that all the rest crowd each other. In DFT's layers those groups do crowd each other. The assumption stands in for a real layer's defects and for reactions on top of it, so the groups' amounts can add up to more than a real face holds. One further run has a single group. Where a layer was calculated in two cells, and its lone fragment binds more strongly in the wider one than in the narrower, that gain is left out, as is any smaller repulsion."}, "checks_against_measurements": ["This model missed our pass mark against published processes (70% of each outcome right, and temperatures within 50 K, better than guessing their median and 75% in order). So did an earlier version, whose cases guided its changes. It ran at its own doses, on flat faces, and is fitted to no case, but wasn't built blind to any. Growth counted, self-limited or not, at any temperature that the paper tried, unless one foreign solid stayed favoured. The figures are rev-vdW-DF2's. Its new cases are too few for a pass. Of 6 processes that grew the metal, it grew it in 3, but all of those are just old cases with one more dose. In 6 that grew an oxide or a nitride, it grew no metal, but nothing else either. For 7 precursors, its temperatures of decomposition were a mean 219 K from the published ones (42% of the absolute temperature; +162 K with its sign), or 120 K (23%; +40 K) if their carbon can become graphite, against 85 K for guessing their median. Many of the published ones are only upper bounds, and one is disputed. On the old cases, which are no test of the changes, it grew the metal in 19 of the 24 that did (RPBE in 4, and rev-vdW-DF2 in 2 if every adsorbate crowds every other), and wrongly in 3 of the 11 that didn't. It was off by 78 K (16%; +58 K) in 18 lowest reported temperatures of growth, against 47 K for guessing, and by 267 K (50%; +255 K) in 8 of decomposition, or 126 K (24%; +37 K) with graphite, against 86 K. Temperatures outside 50 to 650 °C count as those ends, and without graphite 9 of the 15 precursors didn't decompose below 650 °C. Most of the processes that grew the metal burn the ligands of Ru, Rh or Ir, and none confirms the model's growth from a chloride, or of a silicide or an aluminide.", "The model also missed our pass mark on published processes for Co, Cu, Ni, Pt, W and four nitrides, with no silicide or aluminide among them. They were listed beforehand, but the model was then changed after runs on closely related cycles, and a few weren't calculated. In rev-vdW-DF2 it grew the metal in 13 of 15 that did (7 if every adsorbate crowds every other, and 4 in RPBE), though two of those were only a Cu precursor's own decomposition. The count stayed at 13 until more of nitrogen's steps were added, which made it 14, but that came after these results had been seen, so the gain is no test. It grew the metal in just 2 of 12 more that had been set aside as poorer tests. It grew a conducting nitride in 2 of 10 that did, and only from 450 °C. Of 28 that gave an oxide, another nitride or nothing, it wrongly grew the conductor in 11 (4 with that crowding), and nothing in 14. With O₂ or O₃ as the only co-reactant, all 12 processes of Co, Cu, Ni and W really gave oxides, but it gave the metal in 7. It was off by a mean 122 K (23% of the absolute temperature; +89 K with its sign) in 11 lowest reported temperatures of growth, most of all on the nitrides, against 79 K for guessing their median. In 11 temperatures of decomposition, many only bounds and none on Cu or Ni, it was off by 264 K (51%; +264 K), or 135 K (26%; +84 K) with graphite, against 66 K. Those figures count as 650 °C the 2 that didn't grow below that, and the 7 that didn't decompose (1 with graphite).", "Against the tabulated enthalpies of 26 whole reactions of 12 precursors (halides, carbonyls and RuO₄), for each molecule of precursor, the mean absolute error was 1.57 eV (47% of the mean size) in rev-vdW-DF2, 1.59 (47%) in r²SCAN+rVV10, 1.94 (57%) in optB88-vdW and 1.76 (52%) in RPBE. Every one was too far uphill in every method, so the methods' spread doesn't show this error. VASP repeated three of them in all but RPBE, and was a further 0.05 to 0.36 eV uphill (2% to 13% of the error). In rev-vdW-DF2, 93 differences between them of over 0.3 eV (5.1 on average) were 15% off, and 95% had the right sign. So rev-vdW-DF2 missed our pass mark (0.5 eV and 15%). For 3 that burn two precursors' ligands, the mean absolute error was 5.53 eV (8.9% of the mean size) in rev-vdW-DF2, 4.46 (7.1%) in r²SCAN+rVV10, 5.67 (9.1%) in optB88-vdW and 4.88 (7.8%) in RPBE. So rev-vdW-DF2 missed our pass mark (the same).", "Against 15 barriers of small molecules on Ru, Rh, Ir and NiAl, derived from measurements (three are those of functionals that match molecular beams, one of them RPBE), the mean absolute error was 0.41 eV (46% of the mean size) in rev-vdW-DF2, 0.50 (55%) in r²SCAN+rVV10, 0.35 (39%) in optB88-vdW and 0.16 (18%) in RPBE. On average rev-vdW-DF2 put the 7 from the gas 0.56 eV (77%) too low, the 5 splittings on the surface 0.29 eV (31%) too low and the 3 recombinations 0.28 eV (22%) too high. In rev-vdW-DF2, 29 differences between them of over 0.2 eV (0.87 on average) were 58% off, and 86% had the right sign. So rev-vdW-DF2 missed our pass mark (0.2 eV and 25%, with differences under 50% off and 85% right in sign). RPBE met it. Trends between faces are barely tested. No measured case had a halogen, a precursor or a large ligand, or was on Mo or a silicide.", "Against 9 binding energies of H, O and small molecules on Ru, Rh and Ir, derived from measurements, the mean absolute error was 0.33 eV (29% of the mean size) in rev-vdW-DF2, 0.49 (43%) in r²SCAN+rVV10, 0.33 (29%) in optB88-vdW and 0.29 (25%) in RPBE. In rev-vdW-DF2, all of them were too strong. RPBE's error is mostly that of NH₃ and two alkanes, which it binds too weakly or not at all. In rev-vdW-DF2, 7 differences between them of over 0.2 eV (0.61 on average) were 25% off, and 100% had the right sign. So rev-vdW-DF2 missed our pass mark (0.2 eV and 25%, with differences under 50% off and 85% right in sign). Trends between faces are barely tested. No measured case had a halogen, a precursor or a large ligand, or was on Mo or a compound."], "this_network": {"fragments": 70, "steps": {"with a saddle": 98, "with no saddle on their lowest proposed path": 3, "with an estimated top": 1, "dropped, since a fragment of theirs falls apart by itself": 1, "left out for want of a value": 1}, "layers": 12, "left_out": ["C2H5* → CH3* + CH2*"]}, "how_steps_are_given": "Each functional's list is the reaction energy and the barrier (electronic, in eV), and log10 of the rate constant per second at 200, 300 and 400 °C. All are for the bare face, and count from reactants that lie apart, so crowding changes them. A rate is the constant times each reactant's coverage, and a landing's is for one site at its dose's pressure. The bonds and the prefactor are rev-vdW-DF2's, and the prefactor goes with the electronic barrier at 300 °C. The lists of fastest steps rank only scissions, chosen transfers and desorption, and not additions or most other reverse steps, which may be faster.", "cycle": {"simulation": "rev-vdW-DF2's at 300 °C", "outcome": "self-limited growth", "its last cycle's balance for each Ir atom, to two figures, without traces but with side reactions, which an endless supply of gas can make huge": "Ir(C2H4)2(acac)(g) + 14 H2O(g) → Ir(s) + 0.24 C2H4(g) + 7.5 CO2(g) + CO(g) + 21 H2(g)", "route": "One closed route along that cycle's net flows, for one unit of Ir. Others run beside it, so its net reaction needn't be the balance.", "net": {"reaction": "Ir(C2H4)2(acac)(g) + 16 H2O(g) → Ir(s) + 9 CO2(g) + 47/2 H2(g)", "electronic energy, and free energy at 200, 300 and 400 °C with each gas at 1 bar, in eV": {"rev-vdW-DF2": [7.33, -4.93, -6.6, -8.34], "r²SCAN+rVV10": [9.29, -2.96, -4.64, -6.38], "optB88-vdW": [6.6, -5.66, -7.33, -9.07], "RPBE": [6.5, -5.76, -7.44, -9.18]}, "agreement": "The functionals agree on the sign at 300 °C, where they differ by up to 2.80 eV, or 43% of its mean size.", "by_other_methods": {"about": "Enthalpy at 298 K, partly from measurement. The gases and the solid's free atoms are in each method, in Gaussians, with rev-vdW-DF2's vibrations. The atoms condense by their elements' measured enthalpies of sublimation (CRC Handbook, 2000), and a compound forms from its elements in rev-vdW-DF2. It has no spin–orbit coupling, whose lowering of a heavy atom would put deposition further downhill. No rate or simulation uses it. Against the tabulated enthalpies of 12 reductions of gaseous halides and oxides by H₂, the mean absolute error was 0.46 eV (20% of the mean size) in ωB97M-V, 0.55 (23%) in ωB97M(2) and 0.35 (15%) in CCSD(T). So ωB97M-V missed our pass mark (0.5 eV and 15%). On the 26 reactions by which the slabs' methods were checked, the mean absolute error was 0.72 eV (21% of the mean size) in ωB97M-V, 0.85 (25%) in ωB97M(2) and 0.32 (9.4%) in CCSD(T). On the 3 that burn ligands, the mean absolute error was 1.68 eV (2.7% of the mean size) in ωB97M-V, 1.68 (2.7%) in ωB97M(2) and 0.32 (2.1%) in CCSD(T) (on the 1 that gave a value). No scored case had Rh or Ir.", "enthalpy_at_25_°C_eV": {"CCSD(T)": 6.55, "ωB97M-V": 6.45, "ωB97M(2)": 6.4}}}, "doses": [{"dose": "Ir(C2H4)2(acac)", "sum": "Ir(C2H4)2(acac)(g) + 2 O* → Ir(s) + 2 CO2(g) + 13/2 H2(g) + 2 CHC* + 3 C*", "steps": [{"step": "Ir(C2H4)2(acac)(g) → Ir(C2H4)2(acac)*", "rev-vdW-DF2": [-3.59, 0.0, 3.6, 3.6, 3.6], "r²SCAN+rVV10": [-4.29, 0.0, 3.6, 3.6, 3.6], "optB88-vdW": [-3.46, 0.0, 3.6, 3.6, 3.6], "RPBE": [-0.67, 0.0, 3.6, 2.8, 1.9]}, {"step": "Ir(C2H4)2(acac)* → Ir(CH2CH)(C2H4)(acac)* + H*, with no saddle by assumption", "note": "Many starts of Ir(C2H4)2(acac)* fell apart as they relaxed on the learned potential PET-MAD, so the simulation lets it split and rejoin with no saddle, beside any path that has one. DFT didn't test that.", "reaction_energy_eV": {"rev-vdW-DF2": -1.26, "r²SCAN+rVV10": -1.39, "optB88-vdW": -1.16, "RPBE": -1.19}}, {"step": "Ir(CH2CH)(C2H4)(acac)* → Ir(CH2CH)(acac)* + C2H4*", "note": "Its top is the highest of several saddles.", "rev-vdW-DF2": [-0.13, 6.9, 7.9, 8.7], "r²SCAN+rVV10": [-0.19, 0.64, 6.2, 7.4, 8.2], "optB88-vdW": [-0.1, 0.53, 7.3, 8.3, 9.0], "RPBE": [-0.11, 0.64, 6.1, 7.3, 8.1], "bonds_at_the_saddle": "Ir–C 2.13 Å", "log10_prefactor": 13.0}, {"step": "Ir(CH2CH)(acac)* → Ir(acac)* + CH2CH*", "rev-vdW-DF2": [-0.27, 0.72, 7.0, 8.3, 9.2], "r²SCAN+rVV10": [-0.29, 0.78, 6.4, 7.8, 8.8], "optB88-vdW": [-0.19, 0.69, 7.3, 8.6, 9.4], "RPBE": [-0.1, 0.55, 8.9, 9.8, 10.5], "bonds_at_the_saddle": "Ir–C 2.45 Å", "log10_prefactor": 14.7}, {"step": "Ir(acac)* → Ir(CH3C(O)CHC(CH2)O)* + H*", "rev-vdW-DF2": [-0.5, 0.59, 7.9, 8.8, 9.4], "r²SCAN+rVV10": [-0.65, 8.1, 9.0, 9.5], "optB88-vdW": [-0.48, 0.68, 7.0, 8.0, 8.7], "RPBE": [-0.4, 0.7, 6.7, 7.8, 8.6], "bonds_at_the_saddle": "C–H 1.44 Å", "log10_prefactor": 14.0}, {"step": "Ir(CH3C(O)CHC(CH2)O)* → Ir* + CH3C(O)CHC(CH2)O*", "rev-vdW-DF2": [0.03, 0.71, 5.3, 6.6, 7.5], "r²SCAN+rVV10": [0.0, 0.73, 5.0, 6.3, 7.3], "optB88-vdW": [0.08, 0.69, 5.4, 6.7, 7.6], "RPBE": [0.24, 0.73, 5.0, 6.3, 7.3], "bonds_at_the_saddle": "Ir–O 3.24 Å", "log10_prefactor": 12.8}, {"step": "CH3C(O)CHC(CH2)O* → CH2C(O)CHC(CH2)O* + H*", "rev-vdW-DF2": [-0.48, 0.58, 8.0, 8.9, 9.6], "r²SCAN+rVV10": [-0.62, 0.52, 8.6, 9.4, 10.0], "optB88-vdW": [-0.43, 0.65, 7.3, 8.4, 9.1], "RPBE": [-0.36, 0.66, 7.2, 8.2, 9.0], "bonds_at_the_saddle": "C–H 1.30 Å", "log10_prefactor": 14.1}, {"step": "CH2C(O)CHC(CH2)O* → CH2C(O)CHC(CH)O* + H*", "rev-vdW-DF2": [-0.07, 0.61, 7.9, 8.8, 9.5], "r²SCAN+rVV10": [-0.11, 0.63, 7.7, 8.7, 9.4], "optB88-vdW": [0.02, 0.7, 6.9, 8.0, 8.8], "RPBE": [-0.08, 0.6, 8.0, 8.9, 9.5], "bonds_at_the_saddle": "C–H 1.48 Å", "log10_prefactor": 14.2}, {"step": "CH2C(O)CHC(CH)O* → CHC(O)CHC(CH)O* + H*", "rev-vdW-DF2": [-0.12, 0.56, 8.4, 9.2, 9.8], "r²SCAN+rVV10": [-0.15, 0.59, 8.1, 9.0, 9.6], "optB88-vdW": [-0.04, 0.66, 7.4, 8.4, 9.1], "RPBE": [-0.14, 0.55, 8.6, 9.4, 9.9], "bonds_at_the_saddle": "C–H 1.48 Å", "log10_prefactor": 14.2}, {"step": "CHC(O)CHC(CH)O* → CHC(O)CC(CH)O* + H*", "note": "Its lowest proposed path had no saddle. Any further barrier is the height of a pose on that path over the lowest one.", "rev-vdW-DF2": [-0.39, 9.4, 10.3, 10.9], "r²SCAN+rVV10": [-0.35, 0.65, 8.4, 9.5, 10.3], "optB88-vdW": [-0.41, 0.55, 9.5, 10.4, 11.0], "RPBE": [-0.75, 0.19, 13.0, 13.1, 13.1], "log10_prefactor": 15.2}, {"step": "CHC(O)CC(CH)O* → CHC(O)CCO* + CH*", "rev-vdW-DF2": [-0.16, 0.84, 5.0, 6.5, 7.6], "r²SCAN+rVV10": [-0.24, 0.83, 5.1, 6.6, 7.6], "optB88-vdW": [-0.07, 0.82, 5.2, 6.7, 7.7], "RPBE": [-0.16, 0.84, 4.9, 6.5, 7.5], "bonds_at_the_saddle": "C–C 2.19 Å", "log10_prefactor": 13.9}, {"step": "CHC(O)CCO* → CHC(C)O* + CO*", "rev-vdW-DF2": [-0.79, 0.41, 9.1, 9.9, 10.4], "r²SCAN+rVV10": [-0.94, 0.37, 9.5, 10.2, 10.7], "optB88-vdW": [-0.84, 0.41, 9.2, 9.9, 10.4], "RPBE": [-0.95, 0.41, 9.1, 9.8, 10.4], "bonds_at_the_saddle": "C–C 1.88 Å", "log10_prefactor": 13.5}, {"step": "CHC(C)O* → CCO* + CH*", "rev-vdW-DF2": [-1.02, 0.78, 5.9, 7.3, 8.3], "r²SCAN+rVV10": [-1.13, 0.82, 5.5, 7.0, 8.0], "optB88-vdW": [-0.9, 0.75, 6.2, 7.6, 8.5], "RPBE": [-0.99, 0.79, 5.8, 7.2, 8.2], "bonds_at_the_saddle": "C–C 2.17 Å", "log10_prefactor": 14.2}, {"step": "C2H4* → CH2CH* + H*", "rev-vdW-DF2": [-0.41, 0.29, 11.2, 11.4, 11.5], "r²SCAN+rVV10": [0.18, 12.3, 12.3, 12.3], "optB88-vdW": [-0.24, 0.45, 9.4, 10.0, 10.3], "RPBE": [-0.2, 0.47, 9.2, 9.8, 10.2], "bonds_at_the_saddle": "C–H 1.47 Å", "log10_prefactor": 13.9}, {"step": "CH2CH* → C2H2* + H*", "times": "2", "rev-vdW-DF2": [-0.76, 0.27, 10.6, 11.0, 11.4], "r²SCAN+rVV10": [-0.83, 0.22, 11.0, 11.4, 11.7], "optB88-vdW": [-0.77, 0.27, 10.5, 11.0, 11.3], "RPBE": [-0.74, 0.26, 10.6, 11.1, 11.4], "bonds_at_the_saddle": "C–H 1.44 Å", "log10_prefactor": 13.4}, {"step": "CCO* → CO* + C*", "rev-vdW-DF2": [-0.96, 0.61, 6.7, 7.8, 8.5], "r²SCAN+rVV10": [-1.12, 0.61, 6.7, 7.8, 8.5], "optB88-vdW": [-0.95, 0.65, 6.3, 7.4, 8.2], "RPBE": [-1.0, 0.6, 6.8, 7.8, 8.5], "bonds_at_the_saddle": "C–C 1.79 Å", "log10_prefactor": 13.1}, {"step": "C2H2* → CHC* + H*", "times": "2", "rev-vdW-DF2": [0.21, 0.94, 4.5, 6.1, 7.2], "r²SCAN+rVV10": [0.11, 0.92, 4.7, 6.2, 7.3], "optB88-vdW": [0.27, 1.0, 3.9, 5.6, 6.8], "RPBE": [0.26, 0.98, 4.1, 5.7, 6.9], "bonds_at_the_saddle": "C–H 1.47 Å", "log10_prefactor": 14.3}, {"step": "CO* + O* → CO2*", "times": "2", "rev-vdW-DF2": [0.86, 0.95, 2.3, 4.0, 5.2], "r²SCAN+rVV10": [0.84, 1.04, 1.4, 3.3, 4.6], "optB88-vdW": [0.95, 1.0, 1.4, 3.2, 4.5], "RPBE": [1.14, 1.14, -0.6, 1.6, 3.1], "bonds_at_the_saddle": "C–O 1.71 Å", "log10_prefactor": 12.4}, {"step": "CO2* → CO2(g)", "times": "2", "rev-vdW-DF2": [0.3, 0.3, 13.0, 13.1, 13.1], "r²SCAN+rVV10": [0.59, 0.59, 10.5, 11.6, 12.3], "optB88-vdW": [0.24, 0.24, 13.0, 13.1, 13.1], "RPBE": [-0.64, 0.0, 13.0, 13.1, 13.1], "log10_prefactor": 15.7}, {"step": "CH* → C* + H*", "times": "2", "rev-vdW-DF2": [0.09, 1.03, 3.5, 5.2, 6.5], "r²SCAN+rVV10": [0.01, 1.06, 3.3, 5.0, 6.3], "optB88-vdW": [0.13, 1.09, 2.9, 4.8, 6.1], "RPBE": [0.14, 1.08, 3.0, 4.8, 6.1], "bonds_at_the_saddle": "C–H 1.46 Å", "log10_prefactor": 14.3}, {"step": "2 H* → H2*, with no saddle by assumption", "times": "13/2", "note": "Many starts of H2* fell apart as they relaxed on the learned potential PET-MAD, so the simulation lets it split and rejoin with no saddle, beside any path that has one. DFT didn't test that.", "reaction_energy_eV": {"rev-vdW-DF2": 1.24, "r²SCAN+rVV10": 1.51, "optB88-vdW": 1.13, "RPBE": 1.04}}, {"step": "H2* → H2(g)", "times": "13/2", "rev-vdW-DF2": [0.05, 0.05, 11.7, 11.6, 11.6], "r²SCAN+rVV10": [0.07, 0.07, 11.5, 11.5, 11.4], "optB88-vdW": [0.06, 0.06, 11.5, 11.5, 11.5], "RPBE": [-0.03, 0.0, 12.6, 12.3, 12.2], "log10_prefactor": 12.1}, {"step": "Ir* → Ir(s)", "reaction_energy_eV": {"rev-vdW-DF2": -0.85, "r²SCAN+rVV10": -0.91, "optB88-vdW": -0.74, "RPBE": -0.7}}]}, {"dose": "H2O", "sum": "16 H2O(g) + 2 CHC* + 3 C* → 7 CO2(g) + 17 H2(g) + 2 O*", "steps": [{"step": "H2O(g) → H2O*", "times": "16", "rev-vdW-DF2": [-0.56, 0.0, 5.3, 5.2, 5.2], "r²SCAN+rVV10": [-0.72, 0.0, 5.3, 5.2, 5.2], "optB88-vdW": [-0.56, 0.0, 5.3, 5.2, 5.2], "RPBE": [-0.14, 0.0, 4.3, 4.3, 4.3]}, {"step": "CO2* → CO2(g)", "times": "7", "values": "as above"}, {"step": "C2H2* → 2 CH*", "times": "2", "rev-vdW-DF2": [-0.46, 1.28, 0.3, 2.6, 4.2], "r²SCAN+rVV10": [-0.61, 1.28, 0.4, 2.7, 4.3], "optB88-vdW": [-0.34, 1.27, 0.4, 2.7, 4.3], "RPBE": [-0.44, 1.28, 0.3, 2.6, 4.2], "bonds_at_the_saddle": "C–C 2.02 Å", "log10_prefactor": 13.9}, {"step": "HCO* → CO* + H*", "times": "7", "rev-vdW-DF2": [-0.87, 0.71, 7.1, 8.4, 9.3], "r²SCAN+rVV10": [-0.95, 0.84, 5.7, 7.2, 8.3], "optB88-vdW": [-0.91, 0.65, 7.7, 8.9, 9.7], "RPBE": [-1.19, 0.41, 10.3, 11.0, 11.5], "bonds_at_the_saddle": "C–H 1.17 Å", "log10_prefactor": 14.6}, {"step": "CHC* + H* → C2H2*", "times": "2", "rev-vdW-DF2": [-0.21, 0.73, 5.1, 6.5, 7.4], "r²SCAN+rVV10": [-0.11, 0.81, 4.2, 5.8, 6.8], "optB88-vdW": [-0.27, 0.73, 5.1, 6.5, 7.4], "RPBE": [-0.26, 0.72, 5.2, 6.6, 7.5], "bonds_at_the_saddle": "C–H 1.47 Å", "log10_prefactor": 12.9}, {"step": "C* + H* → CH*", "times": "3", "rev-vdW-DF2": [-0.09, 0.95, 3.2, 4.9, 6.2], "r²SCAN+rVV10": [-0.01, 1.04, 2.1, 4.1, 5.5], "optB88-vdW": [-0.13, 0.96, 3.1, 4.9, 6.1], "RPBE": [-0.14, 0.94, 3.3, 5.0, 6.2], "bonds_at_the_saddle": "C–H 1.46 Å", "log10_prefactor": 13.3}, {"step": "2 H* → H2*, with no saddle by assumption", "times": "17", "values": "as above"}, {"step": "H2* → H2(g)", "times": "17", "values": "as above"}, {"step": "CO* + O* → CO2*", "times": "7", "values": "as above"}, {"step": "H2O* + O* → 2 OH*", "times": "16", "rev-vdW-DF2": [-0.47, 0.0, 13.0, 13.1, 13.1], "r²SCAN+rVV10": [-0.59, 0.0, 13.0, 13.1, 13.1], "optB88-vdW": [-0.47, 0.0, 13.0, 13.1, 13.0], "RPBE": [-0.35, 0.0, 12.8, 12.4, 12.2], "bonds_at_the_saddle": "O–H 1.22 Å, H–O 1.22 Å", "log10_prefactor": 13.1}, {"step": "OH* → H* + O*", "times": "32", "rev-vdW-DF2": [0.02, 0.84, 6.2, 7.4, 8.3], "r²SCAN+rVV10": [0.02, 0.94, 5.1, 6.5, 7.5], "optB88-vdW": [0.04, 0.9, 5.6, 6.9, 7.9], "RPBE": [0.07, 0.91, 5.4, 6.8, 7.7], "bonds_at_the_saddle": "O–H 1.40 Å", "log10_prefactor": 14.8}, {"step": "CH* + O* → HCO*", "times": "7", "rev-vdW-DF2": [0.26, 0.91, 2.9, 4.6, 5.8], "r²SCAN+rVV10": [0.32, 1.0, 1.9, 3.8, 5.1], "optB88-vdW": [0.23, 0.84, 3.7, 5.2, 6.3], "RPBE": [0.28, 0.93, 2.7, 4.4, 5.7], "bonds_at_the_saddle": "C–O 1.99 Å", "log10_prefactor": 12.6}]}]}, "competing_reactions": {"fastest_steps_of_each_reactant_and_ligand": {"Ir(C2H4)2(acac)*": [{"step": "Ir(C2H4)2(acac)* → Ir(CH2CH)(C2H4)(acac)* + H*, with no saddle by assumption", "values": "as above"}, {"step": "Ir(C2H4)2(acac)* → Ir(C2H4)(acac)* + C2H4*", "rev-vdW-DF2": [-1.24, 0.16, 11.7, 12.0, 12.2], "r²SCAN+rVV10": [-1.31, 0.19, 11.3, 11.7, 12.0], "optB88-vdW": [-1.21, 0.15, 11.8, 12.1, 12.3], "RPBE": [-1.39, 0.16, 11.7, 12.0, 12.2], "bonds_at_the_saddle": "Ir–C 2.31 Å", "log10_prefactor": 13.4}, {"step": "Ir(C2H4)2(acac)* → Ir(C2H4)2* + acac*", "note": "Its top is the highest of several saddles.", "rev-vdW-DF2": [-1.17, 0.28, 10.8, 11.3, 11.6], "r²SCAN+rVV10": [-1.24, 0.29, 10.7, 11.2, 11.5], "optB88-vdW": [-1.1, 0.28, 10.9, 11.3, 11.7], "RPBE": [-1.34, 0.21, 11.5, 11.9, 12.1], "bonds_at_the_saddle": "Ir–O 2.42 Å", "log10_prefactor": 13.7}, {"step": "Ir(C2H4)2(acac)* → Ir(C2H4)2(acac)(g)", "rev-vdW-DF2": [3.59, 3.59, -18.5, -11.7, -7.1], "r²SCAN+rVV10": [4.29, 4.29, -25.9, -17.9, -12.3], "optB88-vdW": [3.46, 3.46, -17.1, -10.6, -6.1], "RPBE": [0.67, 0.67, 12.6, 13.1, 13.1], "log10_prefactor": 19.8}], "H2O*": [{"step": "H2O* + O* → 2 OH*", "values": "as above"}, {"step": "H2O* → H2O(g)", "rev-vdW-DF2": [0.56, 0.56, 9.5, 10.3, 10.9], "r²SCAN+rVV10": [0.72, 0.72, 7.8, 9.0, 9.7], "optB88-vdW": [0.56, 0.56, 9.5, 10.3, 10.9], "RPBE": [0.14, 0.14, 13.0, 13.1, 13.1], "log10_prefactor": 15.3}, {"step": "H2O* → OH* + H*", "rev-vdW-DF2": [-0.44, 0.7, 6.1, 7.1, 7.8], "r²SCAN+rVV10": [0.77, 5.3, 6.5, 7.2], "optB88-vdW": [-0.43, 0.71, 5.9, 7.0, 7.7], "RPBE": [-0.27, 0.77, 5.3, 6.4, 7.2], "bonds_at_the_saddle": "O–H 1.46 Å", "log10_prefactor": 13.2}], "C2H4*": [{"step": "C2H4* → CH2CH* + H*", "values": "as above"}, {"step": "C2H4* → 2 CH2*", "rev-vdW-DF2": [-0.02, 1.13, 1.7, 3.7, 5.1], "r²SCAN+rVV10": [-0.1, 1.11, 2.0, 3.9, 5.3], "optB88-vdW": [0.02, 1.21, 1.0, 3.1, 4.6], "RPBE": [0.04, 1.25, 0.5, 2.7, 4.2], "bonds_at_the_saddle": "C–C 1.98 Å", "log10_prefactor": 13.7}, {"step": "C2H4* → C2H4(g)", "rev-vdW-DF2": [1.68, 1.68, -0.7, 2.3, 4.4], "r²SCAN+rVV10": [1.92, 1.92, -3.2, 0.2, 2.6], "optB88-vdW": [1.63, 1.63, -0.1, 2.8, 4.8], "RPBE": [0.92, 0.92, 7.4, 9.0, 10.1], "log10_prefactor": 17.1}], "acac*": [{"step": "acac* → CH3C(CH)O* + CH3CO*", "rev-vdW-DF2": [-0.74, 0.41, 9.0, 9.8, 10.3], "r²SCAN+rVV10": [-0.91, 0.4, 9.1, 9.8, 10.4], "optB88-vdW": [-0.71, 0.41, 9.0, 9.7, 10.3], "RPBE": [-0.7, 0.35, 9.7, 10.3, 10.8], "bonds_at_the_saddle": "C–C 1.95 Å", "log10_prefactor": 13.4}, {"step": "acac* → CH3C(O)CHC(CH2)O* + H*", "rev-vdW-DF2": [-0.56, 0.52, 7.8, 8.6, 9.1], "r²SCAN+rVV10": [-0.78, 0.38, 9.3, 9.8, 10.2], "optB88-vdW": [-0.48, 0.62, 6.8, 7.7, 8.4], "RPBE": [-0.16, 0.88, 4.0, 5.4, 6.4], "bonds_at_the_saddle": "C–H 1.34 Å", "log10_prefactor": 13.1}, {"step": "acac* + H2O* → Hacac* + OH*", "rev-vdW-DF2": [-0.32, 0.58, 6.0, 6.8, 7.4], "r²SCAN+rVV10": [-0.39, 0.64, 5.4, 6.3, 7.0], "optB88-vdW": [-0.31, 0.59, 5.9, 6.8, 7.3], "RPBE": [-0.11, 0.93, 2.3, 3.7, 4.8], "bonds_at_the_saddle": "O–H 1.16 Å, O–H 1.32 Å", "log10_prefactor": 11.9}]}, "the_precursor_alone": {"about": "One dose and purge of the precursor on the clean face at 400 °C, in rev-vdW-DF2's simulation.", "gases_given_off_less_taken_up_per_nm2": {"H2(g)": 8.4, "CO(g)": 1.9, "Ir(C2H4)2(acac)(g)": -1.4, "H2O(g)": 0.4, "C2H4(g)": 0.35, "C2H2(g)": 0.34, "CO2(g)": 0.26}, "left_on_each_nm2": {"C*": 4.3, "CHC*": 1.7, "C2*": 0.75}, "doubt": "For its gases to leave at 400 °C, the model's crowding has to weaken their binding: C2H2's by at least 1.2 eV. On a real face they may stay, or react in another way.", "one_of_its_routes": "Ir(C2H4)2(acac)(g) → Ir(s) + 2 CO(g) + 13/2 H2(g) + 2 CHC* + 3 C*", "steps": [{"step": "Ir(C2H4)2(acac)(g) → Ir(C2H4)2(acac)*", "values": "as above"}, {"step": "Ir(C2H4)2(acac)* → Ir(CH2CH)(C2H4)(acac)* + H*, with no saddle by assumption", "values": "as above"}, {"step": "Ir(CH2CH)(C2H4)(acac)* → Ir(CH2CH)(acac)* + C2H4*", "values": "as above"}, {"step": "Ir(CH2CH)(acac)* → Ir(acac)* + CH2CH*", "values": "as above"}, {"step": "Ir(acac)* → Ir(CH3C(O)CHC(CH2)O)* + H*", "values": "as above"}, {"step": "Ir(CH3C(O)CHC(CH2)O)* → Ir* + CH3C(O)CHC(CH2)O*", "values": "as above"}, {"step": "CH3C(O)CHC(CH2)O* → CH2C(O)CHC(CH2)O* + H*", "values": "as above"}, {"step": "CH2C(O)CHC(CH2)O* → CH2C(O)CHC(CH)O* + H*", "values": "as above"}, {"step": "CH2C(O)CHC(CH)O* → CHC(O)CHC(CH)O* + H*", "values": "as above"}, {"step": "CHC(O)CHC(CH)O* → CHC(O)CC(CH)O* + H*", "values": "as above"}, {"step": "CHC(O)CC(CH)O* → CHC(O)CCO* + CH*", "values": "as above"}, {"step": "CHC(O)CCO* → CHC(C)O* + CO*", "values": "as above"}, {"step": "CHC(C)O* → CCO* + CH*", "values": "as above"}, {"step": "C2H4* → CH2CH* + H*", "values": "as above"}, {"step": "CH2CH* → C2H2* + H*", "times": "2", "values": "as above"}, {"step": "CCO* → CO* + C*", "values": "as above"}, {"step": "C2H2* → CHC* + H*", "times": "2", "values": "as above"}, {"step": "CO* → CO(g)", "times": "2", "rev-vdW-DF2": [2.24, 2.24, -7.5, -3.5, -0.7], "r²SCAN+rVV10": [2.48, 2.48, -10.0, -5.6, -2.5], "optB88-vdW": [2.2, 2.2, -7.1, -3.2, -0.4], "RPBE": [1.87, 1.87, -3.6, -0.3, 2.0], "log10_prefactor": 16.2}, {"step": "CH* → C* + H*", "times": "2", "values": "as above"}, {"step": "2 H* → H2*, with no saddle by assumption", "times": "13/2", "values": "as above"}, {"step": "H2* → H2(g)", "times": "13/2", "values": "as above"}, {"step": "Ir* → Ir(s)", "values": "as above"}]}, "by_thermodynamics": {"about": "Each reactant's most favourable overall reaction by itself or with the film, whatever its rate, among the calculated solids and this network's gases, by rev-vdW-DF2's free energy at 300 °C.", "Ir(C2H4)2(acac)": {"reaction": "Ir(C2H4)2(acac)(g) → Ir(s) + 17/4 C(s) + CO2(g) + 15/4 CH4(g)", "electronic energy, and free energy at 200, 300 and 400 °C with each gas at 1 bar, in eV": {"rev-vdW-DF2": [-4.35, -6.82, -7.28, -7.73], "r²SCAN+rVV10": [-4.37, -6.84, -7.31, -7.76], "optB88-vdW": [-4.28, -6.75, -7.21, -7.66], "RPBE": [-4.21, -6.68, -7.14, -7.59]}, "agreement": "The functionals agree on the sign at 300 °C, where they differ by up to 0.17 eV, or 2% of its mean size."}, "H2O": "none"}, "decomposition_in_the_gas": {"method": "Single points in Gaussian bases in our DFT code, on PBE0-D3(BJ) structures, for the single steps that a search with the learned potential OrbMol-v2 found likeliest. Saddles have transition-state theory's rates, and bonds that break without one a ceiling, from rejoining at every collision. The rates are for 10 Pa of the vapour in 100 Pa of N2, and are forward ones alone, so less is lost where the products rejoin. Surfaces, chains and routes of several steps aren't counted, and can be far faster. Against 5 measured rates of silanes' and aluminium alkyls' eliminations at high pressure, the rates were off by a mean factor of 18.1 in ωB97M-V, 19.8 in PBE0-D3(BJ) and 86.0 in r²SCAN-D4. As free-energy barriers, in ωB97M-V, 8 differences between them of over 0.2 eV (0.68 on average) were 29% off, and 100% had the right sign. So ωB97M-V missed our pass mark (tenfold, with differences under 50% off and 85% right in sign). No transition metal's rate was checked, nor the slowing at low pressure. These rates aren't in the simulation.", "Ir(C2H4)2(acac)": {"no_result": "It isn't given here."}, "H2O": {"fastest_at_400_°C": "H2O → OH + H", "log10 of a ceiling on the calculated channels' forward rate per second at 200, 300 and 400 °C": {"ωB97M-V": [-45.4, -36.0, -29.4], "PBE0-D3(BJ)": [-44.1, -35.0, -28.5], "r²SCAN-D4": [-44.1, -34.9, -28.5], "ωB97M(2)": [-45.7, -36.3, -29.6], "CCSD(T)": [-45.7, -36.3, -29.6]}}}}, "simulated_growth": {"about": "Simulated every 25 °C. Growth is the metal's atoms a nm² in the last cycle, and counts from 0.15. It's unlimited, as in chemical vapour deposition, if it's over 30 or if a dose of the precursor by itself still deposits over a quarter as much after 200 to 1,900 s of it, on the shared steps, which lack any traps or routes that this cycle's add. That deposit may then still be changing, by tenfold or more. What one reactant deposits otherwise is named at about that share, and etching is a net loss of the metal. Such rates assume an endless supply of gas. Self-limited growth needn't be saturated, since the cycle may clear the residues that stop a reactant by itself. A window is where growth is self-limited, the metal's share of the deposit is within 9 at.% of the film's, the precursor doesn't go on depositing with its residues, and no foreign solid is named. One is named only if it's favoured at the end of every dose (in unlimited growth, of the precursor's), among the elements and the incomplete set of compounds, nearly all binary, that were calculated. The face also has to hold over one atom a nm² of each of its foreign elements, even if only in whole ligands, so a solid may be favoured within a window too. Of several, the one that gains most for each of its atoms is named, though another may be more stable. Where the cycles swing, and no solid passes that test in all of them, one that passes it in over half of them is named. All four functionals put every checked deposition from a halide, a carbonyl or RuO4 too far uphill, by about half of its enthalpy's mean size, so a lack of growth, or etching, may be false even where they agree.", "doubt": "As the precursor lands, a ligand already lets go of much of its hold on the metal, so its binding includes that, and its first barriers aren't those of the whole molecule. Whether a search finds such a form is partly chance, and can make similar precursors' binding differ by over 2 eV. The precursor's carbon has no sink in the model's main runs, so any that stays shuts the face, and limits the growth by assumption. A lack of deposition by the precursor alone, or a window's upper end, is therefore no sign that it's stable. In the other limit, if its carbon can also become graphite with no barrier, which may be too easy, the precursor alone first goes on depositing at 175 °C in rev-vdW-DF2. Only bare C atoms and chains become graphite, so any other fragments can jam the face, and delay that by over 100 K. Whether rev-vdW-DF2 has a window rests on which adsorbates are assumed to crowd each other.", "rev-vdW-DF2": {"outcomes": {"50 to 150 °C": "no growth of Ir, with solid C favoured", "175 to 650 °C": "self-limited growth"}, "°C": [100, 150, 200, 250, 300, 350, 400], "Ir in a cycle": [0, 0.025, 1.5, 1.5, 1.5, 1.5, 1.5], "Ir from the precursor alone, with no sink for its carbon": [0, 0, 0, 0, 0, 0, 0], "Ir from the precursor alone, if its residues can form solids, and its carbon graphite, with no barrier": [0, 0.046, 5.9, 26, 160, 2000, 14000], "C left in broken ligands by its first dose": [13, 13, 12, 10, 10, 10, 9.3], "at_150_°C_where_the_cycles_give_no_growth": {"left_on_each_nm2": {"CHC*": 6.5, "O*": 6.2, "CHCCH*": 0.13}, "most_limiting_step": "H2* → H2(g), in the dose and purge of H2O. Its barrier on the bare face is 0.05 eV. Made ten times faster both ways, it raises the growth a few cycles later from 0.025 to 0.06, the most of 26 tried that pile up no residue. Over the last 20 of 200 more cycles the mean growth is 0.058 with that haste, and 0.025 without."}}, "r²SCAN+rVV10": {"outcomes": {"50 to 150 °C": "no growth of Ir, with solid C favoured", "175 to 650 °C": "self-limited growth"}, "°C": [100, 150, 200, 250, 300, 350, 400], "Ir in a cycle": [0, 0, 1.5, 1.6, 1.5, 1.5, 1.5], "Ir from the precursor alone, with no sink for its carbon": [0, 0, 0, 0, 0, 0, 0], "Ir from the precursor alone, if its residues can form solids, and its carbon graphite, with no barrier": [0, 0.044, 0.81, 10, 25, 170, 2200], "C left in broken ligands by its first dose": [14, 14, 14, 12, 10, 10, 10], "at_150_°C_where_the_cycles_give_no_growth": {"left_on_each_nm2": {"H*": 6.0, "CHC*": 5.4, "O*": 3.8, "C2H2*": 0.94}, "most_limiting_step": "C2H4* → C2H4(g), in the dose and purge of Ir(C2H4)2(acac). Its barrier on the bare face is 1.92 eV. Made ten times faster both ways, it raises the growth a few cycles later from 0.0036 to 0.0062, the most of 5 tried that pile up no residue. Over the last 20 of 200 more cycles the mean growth is 0.0067 with that haste, and 0.0035 without."}}, "optB88-vdW": {"outcomes": {"50 to 175 °C": "no growth of Ir, with solid C favoured", "200 to 650 °C": "self-limited growth"}, "°C": [100, 150, 200, 250, 300, 350, 400], "Ir in a cycle": [0, 0.039, 1.9, 1.9, 1.9, 1.8, 1.8], "Ir from the precursor alone, with no sink for its carbon": [0, 0, 0, 0, 0, 0, 0], "Ir from the precursor alone, if its residues can form solids, and its carbon graphite, with no barrier": [0, 0.019, 5.1, 14, 26, 250, 2800], "still_changing_in_the_last_cycle": "175 °C", "earlier_cycles_that_did_grow_where_the_last_doesn't,_if_ten_or_more": {"175 °C": 65}, "C left in broken ligands by its first dose": [12, 12, 11, 11, 11, 11, 9.0], "at_175_°C_where_the_cycles_give_no_growth": {"left_on_each_nm2": {"O*": 6.5, "CHCCH*": 2.9, "CHC*": 2.7}, "most_limiting_step": "C2* + O* → CCO*, in the dose and purge of H2O. Its barrier on the bare face is 1.59 eV. Made ten times faster both ways, it raises the growth a few cycles later from 0.13 to 0.2, the most of 31 tried that pile up no residue. Over the last 20 of 200 more cycles the mean growth is 0.15 with that haste, and 0.088 without."}}, "RPBE": {"outcomes": {"50 to 150 °C": "no growth of Ir, with solid C favoured", "175 to 650 °C": "self-limited growth"}, "°C": [100, 150, 200, 250, 300, 350, 400], "Ir in a cycle": [0, 0, 0.47, 0.8, 0.68, 0.84, 0.93], "Ir from the precursor alone, with no sink for its carbon": [0, 0, 0, 0, 0, 0, 0], "Ir from the precursor alone, if its residues can form solids, and its carbon graphite, with no barrier": [0, 0.02, 0.11, 0.076, 0.051, 0.039, 0.033], "C left in broken ligands by its first dose": [8.3, 7.5, 7.1, 6.2, 5.0, 3.8, 3.6], "at_150_°C_where_the_cycles_give_no_growth": {"left_on_each_nm2": {"O*": 5.1, "CHC*": 5.0}, "most_limiting_step": "CHC* → CH* + C*, in the dose and purge of H2O. Its barrier on the bare face is 1.35 eV. Made ten times faster both ways, it raises the growth a few cycles later from 0.0035 to 0.013, the most of 39 tried that pile up no residue. Over the last 20 of 200 more cycles the mean growth is 0.044 with that haste, and 0.0035 without."}}, "rev-vdW-DF2, if every adsorbate crowds every other": {"50 to 575 °C": "no growth of Ir, with solid C favoured", "600 to 625 °C": "self-limited growth, with solid C favoured", "650 °C": "self-limited growth"}}, "one_simulated_cycle": {"about": "Cycle 3 of rev-vdW-DF2's simulation at 300 °C, on each nm². Only the largest amounts are given.", "doses": [{"dose": "Ir(C2H4)2(acac)", "gases_given_off_less_taken_up": {"H2O(g)": 6.3, "H2(g)": 2.8, "CO(g)": 1.6, "Ir(C2H4)2(acac)(g)": -1.5, "CO2(g)": 1.4, "C2H4(g)": 0.37}, "left_after_its_purge": {"C*": 3.5, "CHC*": 2.9, "CHCCH*": 0.27, "C2*": 0.069}}, {"dose": "H2O", "gases_given_off_less_taken_up": {"H2(g)": 30, "H2O(g)": -28, "CO2(g)": 10}, "left_after_its_purge": {"O*": 7.7}}]}, "simulated_window_up_to_400_°C": {"rev-vdW-DF2": "175 to 400 °C", "r²SCAN+rVV10": "175 to 400 °C", "optB88-vdW": "200 to 400 °C", "RPBE": "175 to 400 °C", "agreement": "All have one, and share 200 to 400 °C.", "rev-vdW-DF2, if every adsorbate crowds every other": "none", "rev-vdW-DF2, if the steps whose tops weren't found have no barrier": "175 to 400 °C", "what the precursor's own deposition leaves of each window if its carbon can also become graphite with no barrier": {"rev-vdW-DF2": "none", "r²SCAN+rVV10": "175 °C", "optB88-vdW": "none", "RPBE": "175 to 400 °C"}, "caveat": "Within rev-vdW-DF2's window, a long dose of the precursor by itself favours solid C. It might go on decomposing on that solid, which the model can't show, so a real window may end far lower.", "solids_within_a_cycle": "At 300 °C rev-vdW-DF2 favours solid C after Ir(C2H4)2(acac), by 1.07 eV an atom. The model keeps such atoms on top, for another dose to remove, so a real film may be less pure, or that solid."}}